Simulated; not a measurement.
{"formula": "Cs4NaPu3Br12", "space_group": "C2/m", "property": "magnetic ordering temperature, exchange couplings and magnons", "method": {"name": "r²SCAN linear response, with a classical Monte Carlo", "program": "The DFT code and UppASD 6.0.2", "known_error": "Our tests had too few crystals with such spins to give its error, but a weak ferromagnet's temperature can be over ten times too high."}, "notes": ["These values belong to the calculated collinear order, which may well not be the real one, and another order would have others.", "The spins are turned slightly, with all the electrons free to relax, and the energy is mapped on E = −Σ J e·e over pairs of unit vectors, so a positive J favours parallel spins.", "The response is on a k-mesh of 108 points, with 212 empty bands and a smearing of 0.1 eV.", "The response leaves out the U with which the crystal was relaxed.", "The Curie–Weiss temperature is much rougher than an ordering temperature, and can have the wrong sign where couplings compete.", "An element's sites are numbered as they come in the structure.", "The remaining notes are on the crystal's structure and ground state.", "In our tests, r²SCAN+U put plutonium's dihalides, Pu₂Cl₅ and Pu₂Br₅ 40 to 110 meV per atom below mixtures of the metal and the trihalide. That is doubtful, since a study of the phase diagram of Pu and PuCl₃ found no lower chloride (Los Alamos report LADC-5728).", "The ground state's moments on plutonium are the spins alone, without the orbital moments that spin–orbit coupling brings. The real moments on plutonium, and their order, may be quite different, and in many such metals they vanish.", "An order of f orbitals can distort a crystal far more here than it really does.", "r²SCAN+U can choose the wrong magnetic order, or give one to a crystal that really has none."], "caution": "Some of these results are doubtful; see the notes after them.", "values": {"curie_temperature_K": null}, "structure": {"cell": {"a": 11.602, "b": 16.618, "c": 10.089, "beta": 124.93}, "sites": [["Cs", "2a", 0, 0, 0], ["Cs", "2b", 0, 0.5, 0], ["Cs", "4f", 0.25, 0.25, 0.5], ["Na", "2c", 0, 0, 0.5], ["Pu", "2d", 0, 0.5, 0.5], ["Pu", "4e", 0.25, 0.25, 0], ["Br", "4g", 0, 0.2163, 0], ["Br", "4i", 0.2212, 0, 0.4388], ["Br", "8j", 0.0867, 0.3727, 0.7458], ["Br", "8j", 0.1604, 0.1272, 0.7503]], "relaxed_in": "r²SCAN+U (U = 1 eV on Pu)", "starting_structure": "a calculated one from the Alexandria database"}, "ground_state": {"method": "r²SCAN+U", "program": "dft", "energy_above_hull_meV_per_atom": 0, "magnetic_order": "ferromagnetic"}, "notes_on_the_results": {"notes": ["Because of the f moments of Pu, none of the figures below is given as a value.", "An oxide or a halide without a gap is often a false metal, whose couplings can be far from the real crystal's.", "In this calculation it is a metal. Its spins are Pu2 5.66 and Pu1 5.67 μB, with what they induce around them. Spin–orbit coupling is left out, and the functional describes the f moments of Pu badly, so what follows may be far from the truth.", "The chief couplings in meV, each with the first atom's number of such neighbours: Pu2–Pu2 +5.46 (2 at 5.80 Å); Pu2–Pu1 +5.76 (2 at 5.86 Å), +0.04 (2 at 8.26 Å).", "All of one atom's couplings add up to: Pu2 +22.8, Pu1 +23.4 meV. The model fades them out between 7 and 14 Å, and each sum is of the faded ones, though the chief couplings are given whole.", "In the model this order is stable against every small turn, so no spiral, canting or other order lies lower.", "In a classical Monte Carlo (UppASD) it orders at 58 K, against 89 K in mean field. The Curie–Weiss temperature is +89 K.", "Magnons, by UppASD's linear spin-wave theory without anisotropy: their band is 16 meV wide, and the stiffness D of ħω = Dq² is 47 meV Å². That is an exchange stiffness A of 0.40 pJ/m. The higher magnons would be broadened by the electrons' spin flips.", "The remaining notes are on the crystal's structure and ground state.", "The crystal's relaxation moved far from the starting structure.", "The crystal's relaxation began in space group Im-3m with 20 atoms in the primitive cell, and didn't keep that symmetry.", "The lowest calculated mixture of competing phases rests on the fitted energy of Pu, with which that metal's compounds can be off by 1 eV for each of its atoms. Alloys and other metal-rich compounds of Pu are left out in r²SCAN+U, and one of them might lower the mixture.", "The ground state's Fermi level lies about 0.2 eV above a gap of about 0.6 eV, with 2 electrons between them for every 20 atoms, and about 0.1 eV below a gap of about 0.9 eV, with 1 hole between them for every 20 atoms.", "The crystal comes out as a metal with its U, which suits insulators: a U favours moments, and an order of charges or orbitals that would open a gap can be missed."]}, "run_times": {"this_property": ["r²SCAN single point (20 atoms, 3×3×3 k-mesh, spin-polarised, light settings): 57 s on 16 vCPUs (Intel Xeon).", "r²SCAN single point with exchange couplings (20 atoms, 108 k-points, spin-polarised): 41 min on 32 vCPUs (Intel Xeon).", "UppASD, classical Heisenberg Monte Carlo temperature scan with the model's ground state and spin waves (3 spins and 63 couplings per cell, supercells of some thousands of spins): 23 s on 16 vCPUs (AMD EPYC).", "Together these used 22 vCPU-hours."]}}